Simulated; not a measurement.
{"formula": "BaZn2Sn2", "space_group": "P4/nmm", "property": "electron–phonon coupling and superconductivity", "method": {"name": "Harmonic phonons and their coupling to the electrons by linear response in r²SCAN, without spin–orbit coupling, and then the isotropic Eliashberg equations, with an assumed μ* of 0.13, the conventional value (arXiv:cond-mat/9604124), which we take at the phonons' root mean square energy", "program": "dft", "known_error": "In our tests on 39 superconductors it gave 0.3 to 5.5 times the measured transition temperature, and typically 1.3 times, on 20 its λ was typically 1.5 times the value inferred from experiment, and a few metals that hardly superconduct, or don't, got transitions of up to 12 K."}, "notes": ["The mesh of phonons stands for a supercell 11 Å wide. The electrons' smearing of 0.4 eV, with which the phonons were calculated, can hide a weak charge-density wave. For the sums over the Fermi surface, the phonons and their coupling were interpolated onto a much denser mesh.", "A transition temperature of zero means that none was found down to 0.1 K."], "caution": "Some of these results are doubtful; see the notes after them.", "values": {"electron_phonon_coupling_lambda": 0.37, "lambda_by_the_element_that_moves": {"Ba": 0.07, "Zn": 0.14, "Sn": 0.16}, "three_lowest_branches_share_of_lambda_percent": 22, "most_strongly_coupled_share_of_the_zone_that_gives_half_of_lambda_percent": 23, "superconducting_temperature_K": 0.0, "superconducting_temperature_at_other_mu_star_K": {"0.10": 0.23, "0.16": 0}, "superconducting_temperature_anisotropic_K": 0.0, "sommerfeld_coefficient_with_phonon_enhancement_mJ_per_K2_per_mol_of_formula_units": 3.8, "states_of_both_spins_at_fermi_level_per_eV_per_atom": 0.23, "plasma_energy_eV": 4.7, "root_mean_square_fermi_speed_1e6_m_per_s": 0.96, "coupling_weighted_logarithmic_mean_phonon_energy_meV": 8.6, "coupling_weighted_root_mean_square_phonon_energy_meV": 12, "lambda_times_mean_square_phonon_energy_meV2": 49, "phonon_energy_below_which_half_of_lambda_lies_meV": 9.0, "highest_phonon_energy_meV": 23}, "structure": {"origin_choice": 2, "cell": {"a": 4.765, "c": 11.27}, "sites": [["Ba", "2c", 0.25, 0.25, 0.2421], ["Zn", "2a", 0.75, 0.25, 0], ["Zn", "2c", 0.25, 0.25, 0.6346], ["Sn", "2b", 0.75, 0.25, 0.5], ["Sn", "2c", 0.25, 0.25, 0.8723]], "relaxed_in": "r²SCAN", "starting_structure": "a measured one from the Crystallography Open Database"}, "ground_state": {"method": "r²SCAN", "program": "dft", "energy_above_hull_meV_per_atom": 0, "magnetic_order": "none"}, "notes_on_the_results": {"notes": ["With an eighth of the points on the mesh for the Fermi surface, λ comes out 1% lower. The full mesh's density of states is within 3% of the converged one. The phonons' own mesh wasn't refined. The phonons were calculated directly at none of the wavevectors that would double the primitive cell, so an instability there could be missed."]}, "run_times": {"this_property": ["r²SCAN single point, 2 runs (10 atoms): 8 s (32 k-points) and 21 s (384 k-points) on 4 vCPUs (Intel Xeon).", "r²SCAN relaxation, 2 runs (10 atoms, 4 steps): 9 s (144 k-points) and 12 s (384 k-points) on 16 vCPUs.", "r²SCAN DFPT electron–phonon coupling with its ground state, Boltzmann resistivity and Eliashberg equations (10 atoms, 243 k-points, 9-point q-mesh, 4,608-point fine k- and q-mesh): 10 min on 60 vCPUs (AMD EPYC).", "Together these used 10 vCPU-hours."]}}